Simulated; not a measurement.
{"film": "amorphous Ga–Zn oxide (Ga:Zn = 5:1)", "defect": "one added H", "series": "Added H atoms in amorphous Ga–Zn oxide (Ga:Zn = 5:1), from site to site", "method": "Plane-wave PAW DFT in our DFT code, at the one k-point (¼, ¼, ¼) and at the film's own fixed lattice. r²SCAN found the structures, with the middle of a smooth cutoff at 330 eV in the searches and then at 540 eV. HSE06, DD-PBE0 and HISS are single points at those structures, at 510 eV. DD-PBE0 has 1/ε∞ = 0.309 of exact exchange, by the film's calculated ε∞, and HISS is a double range-separated hybrid. An even number of electrons was relaxed without spin, and then tested for a lower magnetic state in r²SCAN, but in the hybrids only at saddles with a narrow gap. \"HSE06, relaxed\" is no single point, but has each structure converged again in HSE06. At each charge DFT relaxed starting structures about the site, and for a full shell that stayed there a learned potential proposed more. The lowest form at the site was taken, which needn't be the lowest in the cell. Where hops were searched, it then settled, step by step, into any lower minimum that it reaches with its electrons kept, either over less than 0.2 eV or, if that minimum is no hop away, by a way no higher than its lowest hop. Values are for the settled form unless they say otherwise. H was searched throughout one sphere, of radius 3.5 Å about an O, so its forms lie at different places. At +1 it's a hydroxyl. At −1 it was searched as H⁻ on metal, and separately as a hydroxyl beside two electrons that metals trap within 4.2 Å of the H, and a level takes the lower of those in each method unless it says otherwise. That second search mostly began by drawing two metals together as the O between them made way. It had no learned potential, hops or settling, so how fast its form arises is unknown, and charge 0 wasn't started from it. A formation energy has the Fermi level at the conduction edge, counts O from ½O₂ and H from ½H₂ at rest, and has Kumagai and Oba's correction for a charge's images. A level (q/q′) is the Fermi level at which those charges tie. Levels are counted from the same method's conduction edge in the perfect cell, with its atoms at rest, so a negative one is in the gap and a positive one in the band. That edge is at Γ, from a 2×2×2 mesh. Electrons that spread over more than a quarter of the atoms are the band's, and give no value. Atoms' shares and charges, lengths and harmonic wavenumbers are r²SCAN's. A free energy adds the ideal gas and three modes for each atom that comes or goes, and no other change in the film's vibrations or edges. To see whether the glass itself had relaxed, each full shell's form was undone, with any missing O put back in the best of up to 25 holes. A form one hop away wasn't, and may include such a gain. It's the end of one of the lowest few hops, and others may end lower. In, Ga and Zn count as bonded to O within 2.65, 2.35 and 2.5 Å, and to H within 2.45, 2.2 and 2.25. A bond to O is broken or made if it passes that by 0.15 Å on both sides. Coordinates are in Å from the O, the vacant site, the H or the middle of two H.", "film's_making": "The film is modelled by 8 cubic, periodic and stoichiometric cells of 174 atoms, with no surface and no hydrogen of their own. A learned potential cooled each from a melt, at 10 K/ps from 1,900 to 700 K, at no pressure. r²SCAN relaxed the cells to zero pressure, though a cube keeps a shear stress of about 1 GPa, and aged them: it put a vacancy (neutral, and +2) or a proton at each O, or a hydride beside each metal atom, relaxed, undid that and relaxed again, and kept any form that was over 0.04 eV lower with no O–O or metal–metal bond. A wider search can still find lower ones. A sputtered or ALD film isn't made so, and its structure may differ.", "known_errors": "At 34 sites r²SCAN's search was repeated with twice the effort and another seed. Of their 60 forms, 49 kept their energy within 0.05 eV. Seven came out lower, by up to 0.4 eV (about 30% of r²SCAN's gap), and four higher, by up to 0.75. Forms in five compositions were relaxed again in cells eight times as large, in r²SCAN at the lower cutoff and with no new search. Some bare vacancies then gave their electrons to the band, and fell by 0.4 to 1.5 eV (30% of r²SCAN's gap or more), so the small cell can hold forms that a film wouldn't. They were all three neutral ones whose filled level lay within 0.3 eV of the conduction edge, three of 13 from there to 0.7, and seven of nine at +1 within 0.6, but none of 13 deeper forms. With electrons kept at the defect, 39 levels moved by 0.05 eV (root mean square; 4% of that gap), and 81 formation energies by 0.06, but 20 others, in which more than five atoms move over 0.5 Å, by 0.18 (15%). At the same structures, 16 r²SCAN levels differed in VASP by 0.04 eV, and 40 formation energies by 0.07 (root mean squares; 3 and 5% of the gap). From each method's conduction edge, 29 levels lay on average 0.57 eV higher in r²SCAN than in the RPA with G₀W₀'s edge, and 0.40 higher in HSE06 (19 and 14% of G₀W₀'s gap). DD-PBE0's and HISS's differed from the RPA's by 2 and 5% of it (root mean squares), though their gaps are 17% wider. Those tests were made before the hydroxyl was searched at −1. With about twice the starts its energy stayed within 0.05 eV at 17 of 24 sites, fell at six, by up to 0.3 eV (about 25% of r²SCAN's gap), and rose at one, by 0.4. A site then also starts from the whole cell's other minima, which lowered about one in eight, by a median of 0.3 eV and up to 1.2. Others may be missed by as much. In cells eight times as large, 20 forms with two electrons trapped beside one H were relaxed again too. Five of the nine whose filled level lay over r²SCAN's conduction edge or within 0.3 eV of it gave them to the band, but none of 11 deeper ones. With their electrons kept, their levels moved by 0.05 eV (root mean square; 3% of r²SCAN's gap). With the hydroxyl, 13 r²SCAN levels differed in VASP by 0.02 eV (2% of the gap), and 11 lay on average 0.57 eV over the RPA's, HSE06's 0.36 over, DD-PBE0's 0.04 under and HISS's 0.06 over (19, 12, 1 and 2% of G₀W₀'s gap). The correction for images puts its whole charge at the H, which by a model of two point charges lowers its level by about 0.02 eV.", "lab_check": "We found no measured thermodynamic level or formation energy of this defect in an amorphous film, so those and their trends with composition are unchecked. r²SCAN and HSE06 make H a shallow donor in crystalline ZnO, In₂O₃ and β-Ga₂O₃, as H or muonium is observed to be, while DD-PBE0 and HISS put its (+1/−1) level 0.3 eV under β-Ga₂O₃'s conduction edge. In dense amorphous InGaZnO₄ each method makes the lowest H⁺ stabler than the lowest H⁻ up to the conduction edge, in all eight cells, and in HSE06 no neutral atom was stable at any of 58 sites, as measured carriers and muons imply. A hydroxyl beside two trapped electrons, which was searched after that check, is stabler than the cell's lowest H⁺ at the edge in one of them in DD-PBE0 and HISS, and in none in r²SCAN or HSE06. With no bar set, H⁻'s filled level there (at the 50 or so sites where it stood out from the valence band) was on average 27% shallower in HSE06 than a measured state that grows with H but may be OH's, and 3 to 6% deeper in HISS and DD-PBE0. Five of hydrogen's harmonic wavenumbers in crystalline ZnO and In₂O₃ were 5.3% from measured ones in r²SCAN (root mean square, with the stretches' anharmonicity taken out), which just misses our bar of 5%. HSE06's gap of amorphous InGaZnO₄ is 21% under measured ones, and DD-PBE0's and HISS's are 8 to 9% over.", "cell": {"atoms": "Ga60 Zn12 O102", "side_Å": 12.78, "film's_density_g/cm³": 5.2}, "site": "cell 6, site 113, an O that was chosen at random, apart from its cell's others", "cell's_gap_eV": {"r²SCAN": 2.15, "HSE06": 3.37, "DD-PBE0": 4.68, "HISS": 4.33, "HSE06, relaxed": 3.42}, "calculated_static_permittivity_in_the_correction": 11.0, "charges": [{"charge": "+1", "starting_structures": "61, of which 8 went to another place or bonding", "hydrogen_is": "a hydroxyl", "hydrogen": [{"nearest_O_Å": 1.007, "next_O_Å": 1.56, "between_those_O_Å": 2.55, "nearest_O's_metals": "Ga at 1.89 Å (4 O), Zn at 2.02 Å (4 O), Zn at 2.20 Å (5 O)", "Bader_charge_e": 0.63}], "from_the_chosen_site_Å": 3.48, "film's_change": {"furthest_move": "O by 0.35 Å", "bonds_broken": "1 Ga–O"}, "atoms_within_3.5_Å_xyz": "H 0.00 0.00 0.00; O 0.19 0.62 -0.77; O -0.43 -1.18 0.93; Ga -1.42 1.60 -0.99; Zn 1.71 1.82 -0.21; Zn 0.18 -0.84 -2.40; Ga 0.44 -2.52 -0.19; O -1.99 1.61 0.76; Ga -2.28 -0.02 1.55; Ga 0.11 -1.00 2.68; O -1.03 -2.20 -1.59; O 1.69 -1.88 -1.51; O 1.42 1.97 1.82; O -2.55 0.59 -1.98; O -1.20 0.22 3.10; O 3.32 -0.27 0.27; O -3.24 -1.11 0.39; O 2.64 1.06 -2.02", "H's_wavenumbers_cm⁻¹": [2878, 1216, 1108], "formation_energy_eV": {"r²SCAN": -0.46, "HSE06": -0.23, "DD-PBE0": 0.29, "HISS": 0.13, "HSE06, relaxed": -0.21}, "of_which_the_images'_correction_in_r²SCAN_eV": 0.14, "to_add_for_a_free_energy_eV": {"for its H, against 0.05 bar of H₂": {"100 °C": 0.44, "250 °C": 0.57}}}, {"charge": "0", "searched_without": "any start from the hydroxyl beside trapped electrons, which with one electron may be a form too, and the lowest", "starting_structures": "2, of which 1 gave electrons to the conduction band", "hydrogen_is": "unbonded H", "hydrogen": [{"nearest_O_Å": 2.076, "Bader_charge_e": -0.04}], "from_the_chosen_site_Å": 3.37, "film's_change": {"furthest_move": "O by 0.06 Å"}, "formation_energy_eV": {"r²SCAN": 2.26, "HSE06": 2.43, "DD-PBE0": 2.43, "HISS": 2.43, "HSE06, relaxed": 2.43}}, {"charge": "−1", "searched_as": "H⁻ on metal", "starting_structures": "45, of which 11 went to another place or bonding", "hydrogen_is": "H on metal", "hydrogen": [{"nearest_O_Å": 2.431, "its_metals": "Ga at 1.62 Å (4 O)", "Bader_charge_e": -0.47}], "from_the_chosen_site_Å": 2.57, "film's_change": {"furthest_move": "Ga by 0.43 Å"}, "atoms_within_3.5_Å_xyz": "H 0.00 0.00 0.00; Ga 1.06 0.52 1.11; Ga -0.34 -1.12 -2.02; O -1.71 0.05 -1.72; O 1.54 -1.29 1.47; O -0.24 1.65 1.99; O 2.16 1.47 -0.10; O 1.46 -0.84 -2.02; Ga -2.30 1.43 -0.67; O -0.85 2.62 -0.55; O -0.73 -2.61 -1.03; Ga 2.09 0.89 -1.84; Zn -0.13 -2.14 2.13; O -1.83 -1.06 2.24; Ga -1.44 0.60 2.91", "H's_wavenumbers_cm⁻¹": [1704, 837, 688], "highest_filled_Kohn–Sham_level_with_over_8%_on_H,_where_near_or_over_the_valence_edge_eV": {"r²SCAN": -1.69, "HSE06": -2.63, "DD-PBE0": -3.87, "HISS": -3.46, "HSE06, relaxed": -2.66}, "formation_energy_eV": {"r²SCAN": 0.95, "HSE06": 0.78, "DD-PBE0": 0.24, "HISS": 0.43, "HSE06, relaxed": 0.75}, "of_which_the_images'_correction_in_r²SCAN_eV": 0.14, "a_lower_form_one_hop_away": {"hop": "H moves among the metals", "barrier_in_r²SCAN_eV": 0.38, "formation_energy_eV": {"r²SCAN": 0.59, "HSE06": 0.45, "DD-PBE0": -0.07, "HISS": 0.15, "HSE06, relaxed": 0.42}}, "to_add_for_a_free_energy_eV": {"for its H, against 0.05 bar of H₂": {"100 °C": 0.32, "250 °C": 0.44}}}, {"charge": "−1", "searched_as": "a hydroxyl beside two trapped electrons", "starting_structures": "87, of which 35 went to another place or bonding, 3 gave electrons to the conduction band and 7 trapped their charge elsewhere in the film", "hydrogen_is": "a hydroxyl", "hydrogen": [{"nearest_O_Å": 1.027, "next_O_Å": 1.48, "between_those_O_Å": 2.5, "nearest_O's_metals": "Ga at 1.87 Å (4 O), Zn at 2.01 Å (4 O), Zn at 2.19 Å (5 O)", "Bader_charge_e": 0.63}], "trapped_electrons": {"of_the_highest_filled_level": "Ga with 3 O has 20% (and gains 0.64 e), Ga with 4 O has 17% (and gains 0.56 e)", "closest_of_those_metals": "Ga–Ga at 2.39 Å, against 3.16 in the perfect film"}, "from_the_chosen_site_Å": 3.49, "film's_change": {"furthest_move": "O by 3.20 Å", "move_over_0.5_Å": "7 O and 1 Ga", "bonds_broken": "7 Ga–O", "bonds_made": "6 Ga–O"}, "atoms_within_3.5_Å_xyz": "H 0.00 0.00 0.00; O 0.18 0.70 -0.73; O -0.28 -1.20 0.82; Ga -1.39 1.70 -0.96; Zn 0.34 -0.73 -2.38; Zn 1.63 1.95 -0.11; Ga 0.63 -2.49 -0.22; Ga 0.06 -0.90 2.58; O -2.01 1.81 0.78; O -0.90 -2.10 -1.65; Ga -2.47 0.28 1.62; O 1.81 -1.84 -1.57; O 1.35 1.99 1.86; O -2.52 0.66 -1.92; O -3.13 -0.98 0.46; O -1.27 0.31 3.07; O 3.39 -0.36 0.32; O 2.62 1.10 -1.92; Ga -2.51 -2.22 -0.78; O 1.84 -0.63 2.83", "H's_wavenumbers_cm⁻¹": [2517, 1261, 1168], "trapped_electrons'_Kohn–Sham_level_eV": {"r²SCAN": -1.45, "HSE06": -2.25, "DD-PBE0": -3.43, "HISS": -2.97, "HSE06, relaxed": -2.26}, "formation_energy_eV": {"r²SCAN": 0.26, "HSE06": -0.07, "DD-PBE0": -0.64, "HISS": -0.52, "HSE06, relaxed": -0.1}, "of_which_the_images'_correction_in_r²SCAN_eV": 0.06, "relaxed_at_+1,_in_r²SCAN_at_the_lower_cutoff": {"over_the_form_given_at_+1_eV": 2.08, "film's_furthest_atom_from_its_first_place_Å": 3.19}}], "level_(+1/−1)_from_the_conduction_edge_eV": {"r²SCAN": 0.36, "HSE06": 0.08, "DD-PBE0": -0.47, "HISS": -0.33, "HSE06, relaxed": 0.05}, "that_level_with_each_form_at_−1_eV": {"searched as H⁻ on metal": {"r²SCAN": 0.7, "HSE06": 0.5, "DD-PBE0": -0.03, "HISS": 0.15, "HSE06, relaxed": 0.48}, "searched as a hydroxyl beside two trapped electrons": {"r²SCAN": 0.36, "HSE06": 0.08, "DD-PBE0": -0.47, "HISS": -0.33, "HSE06, relaxed": 0.05}}, "that_level_with_the_lower_forms_one_hop_away_eV": {"r²SCAN": 0.36, "HSE06": 0.08, "DD-PBE0": -0.47, "HISS": -0.33, "HSE06, relaxed": 0.05}, "stable_charge_at_the_conduction_edge,_before_any_hop": {"r²SCAN": "+1", "HSE06": "+1", "DD-PBE0": "−1", "HISS": "−1", "HSE06, relaxed": "+1"}, "those_methods_agree_on_it": false, "notes": ["In the second form at −1, the film doesn't go back once the defect is undone, but in r²SCAN stays 1.98 eV over where it began."], "note_on_the_runs": "A run of rough relaxations has up to four, with the time of all and the steps of the longest.", "run_times": ["rough r²SCAN relaxations of a search, in our DFT code, 57 runs (174 to 175 atoms): 85 to 1,097 s each on 4 vCPUs (AMD EPYC, Intel Xeon).", "relaxations with a learned potential, and not DFT, 2 runs (175 atoms): 7 to 8 s each on one shared H100.", "r²SCAN relaxation and single point, in our DFT code, 6 runs (174 to 175 atoms): 146 to 545 s each on 8 vCPUs (AMD EPYC, Intel Xeon).", "single points in HSE06, DD-PBE0, HISS, with the search for lower states, in our DFT code, 2 runs (175 atoms): 963 to 6,239 s each on 16 vCPUs (AMD EPYC, Intel Xeon).", "HSE06 relaxation and single point, in our DFT code, 2 runs (175 atoms): 368 to 814 s each on 16 vCPUs (AMD EPYC, Intel Xeon).", "r²SCAN force constants by finite differences, in our DFT code, 3 runs (175 atoms): 195 to 894 s each on 8 vCPUs (AMD EPYC, Intel Xeon).", "HSE06 relaxation and single point, in our DFT code, 3 runs (174 to 175 atoms): 21 to 53 s each on one H100.", "single points in HSE06, DD-PBE0, HISS, with the search for lower states, in our DFT code, 3 runs (174 to 175 atoms): 45 to 62 s each on one H100.", "the molecule H₂ in each method, in our DFT code (2 atoms): 41 s on one H200.", "single points in r²SCAN, HSE06, DD-PBE0, HISS, with the search for lower states, in our DFT code (174 atoms): 133 s on one H100.", "single points in HSE06, with the search for lower states, in our DFT code (174 atoms): 40 s on one H100."]}